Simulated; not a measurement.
{"formula": "La2MgCBi", "space_group": "P4/mmm", "property": "Bader charges", "method": {"name": "r²SCAN+rVV10, with Bader's analysis of the density", "program": "our DFT code", "known_error": "In our tests on over 100 crystals, our DFT code's and VASP's mean charges of an element differed by 0.01 e in the median, and by about 0.3 e at most, in perchlorates, where our DFT code's match a calculation with all the electrons."}, "notes": ["A Bader charge is not an oxidation state: in a salt it's usually smaller, and in an alloy it also counts how the atoms share the space.", "Our own script averages the atoms' charges, and gives any maximum of the density on a bond between two like atoms of a non-metal or metalloid to those atoms.", "Electrons between the atoms, as in an electride, count as an atom's unless the density has a maximum there.", "The values leave out spin–orbit coupling."], "values": {"mean_charges_e": {"La": 1.42, "Mg": 1.43, "C": -2.43, "Bi": -1.84}, "mean_basin_volumes_Å3": {"La": 23.9, "Mg": 8.8, "C": 23.3, "Bi": 46.0}}, "structure": {"cell": {"a": 5.324, "c": 4.443}, "sites": [["La", "2e", 0, 0.5, 0.5], ["Mg", "1a", 0, 0, 0], ["C", "1b", 0, 0, 0.5], ["Bi", "1c", 0.5, 0.5, 0]], "relaxed_in": "r²SCAN+rVV10", "starting_structure": "a calculated one from the Alexandria database"}, "ground_state": {"method": "r²SCAN+rVV10", "program": "our DFT code", "energy_above_hull_meV_per_atom": 95, "magnetic_order": "none"}, "run_times": {"this_property": ["Our DFT code, r²SCAN+rVV10 single point with Bader charges (5 atoms, 686 k-points): 15 s on 4 vCPUs (AMD EPYC)."]}}